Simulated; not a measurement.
{"formula": "CaBeTeO5", "space_group": "C2/c", "property": "Bader charges", "method": {"name": "r²SCAN, with Bader's analysis of the density", "program": "our DFT code", "known_error": "In our tests on over 100 crystals, our DFT code's and VASP's mean charges of an element differed by 0.01 e in the median, and by about 0.3 e at most, in perchlorates, where our DFT code's match a calculation with all the electrons."}, "notes": ["Sites are numbered by element in the order of the structure's list, and are given only where an element's atoms differ by 0.05 e or more.", "A Bader charge is not an oxidation state: in a salt it's usually smaller, and in an alloy it also counts how the atoms share the space.", "Our own script averages the atoms' charges, and gives any maximum of the density on a bond between two like atoms of a non-metal or metalloid to those atoms.", "The values leave out spin–orbit coupling.", "The remaining notes are on the crystal's structure and ground state.", "The gap in r²SCAN is typically 20 to 30% too narrow, by our tests."], "values": {"mean_charges_e": {"Ca": 1.63, "Be": 1.77, "Te": 3.52, "O": -1.38}, "charges_of_unlike_sites_e": {"O1": -1.3, "O2": -1.41, "O3": -1.4}, "mean_basin_volumes_Å3": {"Ca": 11.8, "Be": 1.5, "Te": 8.2, "O": 13.9}}, "structure": {"cell": {"a": 6.517, "b": 8.62, "c": 7.132, "beta": 115.02}, "sites": [["Ca", "4e", 0, 0.3439, 0.25], ["Be", "4e", 0, 0.691, 0.25], ["Te", "4a", 0, 0, 0], ["O", "4e", 0, 0.082, 0.25], ["O", "8f", 0.1013, 0.2021, 0.615], ["O", "8f", 0.1927, 0.4356, 0.9094]], "relaxed_in": "r²SCAN", "starting_structure": "a calculated one from the Alexandria database"}, "ground_state": {"method": "r²SCAN", "program": "our DFT code", "energy_above_hull_meV_per_atom": 15, "magnetic_order": "none"}, "run_times": {"this_property": ["Our DFT code, r²SCAN single point with Bader charges (16 atoms, 245 k-points): 6 s on 16 vCPUs (AMD EPYC)."]}}